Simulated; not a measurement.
{"formula": "Sc2Ir5AlSi2", "space_group": "P4/mbm", "property": "Bader charges", "method": {"name": "r²SCAN, with Bader's analysis of the density", "program": "our DFT code", "known_error": "In our tests on over 100 crystals, our DFT code's and VASP's mean charges of an element differed by 0.01 e in the median, and by about 0.3 e at most, in perchlorates, where our DFT code's match a calculation with all the electrons."}, "notes": ["A Bader charge is not an oxidation state: in a salt it's usually smaller, and in an alloy it also counts how the atoms share the space.", "Our own script averages the atoms' charges, and gives any maximum of the density on a bond between two like atoms of a non-metal or metalloid to those atoms.", "Electrons between the atoms, as in an electride, count as an atom's unless the density has a maximum there.", "The values leave out spin–orbit coupling."], "structure": {"cell": {"a": 9.393, "c": 3.416}, "sites": [["Sc", "4g", 0.1734, 0.6734, 0], ["Ir", "2c", 0, 0.5, 0.5], ["Ir", "8j", 0.0697, 0.207, 0.5], ["Al", "2a", 0, 0, 0], ["Si", "4g", 0.3733, 0.8733, 0]], "relaxed_in": "r²SCAN", "starting_structure": "a calculated one from the Alexandria database"}, "values": {"mean_charges_e": {"Sc": 1.72, "Ir": -1.64, "Al": 2.03, "Si": 1.37}, "mean_basin_volumes_Å3": {"Sc": 9.8, "Ir": 21.9, "Al": 5.8, "Si": 7.9}}, "ground_state": {"method": "r²SCAN", "program": "our DFT code", "energy_above_hull_meV_per_atom": 45, "magnetic_order": "none"}, "run_times": {"this_property": ["Our DFT code, r²SCAN single point with Bader charges (20 atoms, 288 k-points): 66 s on 16 vCPUs (Intel Xeon)."]}}